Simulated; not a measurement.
{"formula": "La5CoRh", "space_group": "P2_1/m", "property": "relaxed structure and formation energy", "method": {"name": "r²SCAN", "program": "dft", "known_error": "On alloys and other crystals with few anions or none in our tests, it missed measured formation enthalpies by 0.05 eV per atom and volumes by 1.5% on average. Its competing phases and elements may have used any of our builds. Put on one zero, their energies agreed within 0.13 meV per atom in nine of ten, but about one magnetic run in fifty ended in another state."}, "notes": ["A learned potential took the relaxation's first steps, and DFT finished it. No distortion of lower symmetry was looked for, except any that an order of spins or orbitals brings, so the crystal may be unstable against one.", "The hull is built from a list of measured and predicted phases of these elements, in the same method. Most of those were relaxed by a learned potential and then loosely by DFT, which in a few left the potential's cell as it was.", "In our tests the cohesive energies of 22 transition metals missed by 0.4 eV per atom on average, and a compound carries its elements' errors in proportion.", "The states at the Fermi level are averaged over about 0.1 eV.", "A label such as La1 counts that element's sites, in the structure's order.", "The formation energy is relative to double hcp La, ferromagnetic fcc Co (lower in r²SCAN than its usual form) and fcc Rh.", "Our list of phases has no other structure of this formula, so none was compared.", "r²SCAN puts the magnetic metals Cr, Fe and Co too low in energy beside many of their compounds, so one that has been made can seem unstable, most of all where that element is among its competing phases. In our tests, the formation energies of CoSb, Co₂P, Zr₂Co, HfCo₂, FeGe, FeSi and Cr₃Si lay about 0.1 to 0.2 eV per atom above measured ones, but those of Pt's alloys with Cr or Fe (CrPt₃, FePt, FePt₃ and Fe₃Pt) lay about as far below."], "caution": "Some of these results are doubtful; see the notes after them.", "structure": {"cell": {"a": 7.493, "b": 3.965, "c": 14.995, "beta": 93.25}, "sites": [["La", "2e", 0.0784, 0.25, 0.211], ["La", "2e", 0.1214, 0.25, 0.6039], ["La", "2e", 0.4199, 0.25, 0.7984], ["La", "2e", 0.6353, 0.25, 0.5901], ["La", "2e", 0.7858, 0.25, 0.0131], ["Co", "2e", 0.0784, 0.25, 0.8745], ["Rh", "2e", 0.619, 0.25, 0.3736]], "relaxed_in": "r²SCAN", "before_relaxation": {"source": "a calculated one from the Alexandria database", "space_group": "P2_1/m", "cell": {"a": 7.483, "b": 3.996, "c": 14.894, "beta": 92.75}, "sites": [["La", "2e", 0.0833, 0.25, 0.2121], ["La", "2e", 0.1187, 0.25, 0.6012], ["La", "2e", 0.4133, 0.25, 0.7971], ["La", "2e", 0.6379, 0.25, 0.5885], ["La", "2e", 0.7837, 0.25, 0.0088], ["Co", "2e", 0.0804, 0.25, 0.8778], ["Rh", "2e", 0.6186, 0.25, 0.3724]]}}, "values": {"formation_energy_eV_per_atom": -0.239, "energy_above_hull_meV_per_atom": 62, "cohesive_energy_eV_per_atom": 4.5, "band_gap_eV": 0.0, "states_at_fermi_level_per_eV_per_atom": 0.87, "unenhanced_sommerfeld_coefficient_mJ_per_K2_per_mol_of_atoms": 2.06, "density_g_per_cm3": 6.39, "volume_Å3_per_atom": 31.77, "magnetic_order": "ferromagnetic", "kind_of_order_is_decided_in_this_method": false, "net_moment_μB_per_formula_unit": 0.32, "dimensions_of_bonding": 3, "is_polar": false, "nearest_neighbours_Å": {"La–Co": 2.6, "La–Rh": 2.78}, "neighbours": {"La1": "2 Co at 2.60 Å (99° apart) and 9 La at 3.59 to 4.09 Å", "La2": "2 Rh at 2.78 Å (91° apart) and 11 La at 3.57 to 4.04 Å", "La3": "1 Co at 2.86 Å, 2 Rh at 3.25 Å and 6 La at 3.57 to 3.96 Å", "La4": "3 Rh (2 at 2.82 and 1 at 3.24 Å, the nearest two 89° apart) and 11 La at 3.60 to 4.09 Å", "La5": "3 Co (2 at 2.76 and 1 at 3.11 Å, the nearest two 92° apart) and 10 La at 3.59 to 4.11 Å", "Co": "6 La at 2.60 to 3.11 Å [octahedron, uneven bonds, angles 81 to 101°]", "Rh": "7 La (4 at 2.78 to 2.82 and 3 at 3.24 to 3.25 Å)"}, "shortest_distances_of_other_pairs_Å": {"Co–Co": 3.96, "Rh–Rh": 3.96}, "lowest_mixture_of_other_formulas": [{"formula": "La7Rh3", "space_group": "P6_3mc", "share_of_atoms": 0.476, "formation_energy_eV_per_atom": -0.572, "structure_is_from": "the Materials Project"}, {"formula": "La4Co", "space_group": "I4_1/amd", "share_of_atoms": 0.397, "formation_energy_eV_per_atom": -0.05, "structure_is_from": "Alexandria"}, {"formula": "LaCo", "space_group": "P6_3/mmc", "share_of_atoms": 0.127, "formation_energy_eV_per_atom": -0.07, "structure_is_from": "our own calculations"}], "energy_above_that_mixture_meV_per_atom": 62}, "notes_on_the_results": {"notes": ["The magnetic order is undecided, since a rougher run with opposed spins, which are slight within the atomic spheres, ended near or below parallel spins and wasn't followed up. DFT often gives a metal weak moments that the real one lacks, so this one's may not be real."]}, "run_times": {"relaxation_and_ground_state": ["The learned potential PET-OMat, first guess at the structure, which DFT may not use (14 atoms): 8 s on 4 vCPUs (Intel Xeon).", "r²SCAN single point (14 atoms, 24 k-points, spin-polarised): 60 s on 4 vCPUs (AMD EPYC).", "r²SCAN single point, 12 runs (14 atoms): from 12 s (100 k-points, light settings) to 95 s (216 k-points, spin-polarised) on 16 vCPUs, summing to 10 min.", "r²SCAN relaxation (14 atoms, 96 k-points, spin-polarised, 6 steps): 1.9 min on 16 vCPUs (AMD EPYC).", "r²SCAN single point with band energies (14 atoms, 216 k-points, bands at 179 k-points, spin-polarised): 3.9 min on 16 vCPUs (Intel Xeon).", "Together these used 4.3 vCPU-hours."]}}